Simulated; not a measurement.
{"formula": "Rb2IrBr2Cl4", "space_group": "I4/mmm", "property": "magnetic ordering temperature, exchange couplings and magnons", "method": {"name": "r²SCAN linear response, with a classical Monte Carlo", "program": "The DFT code and UppASD 6.0.2"}, "notes": ["These values belong to the calculated collinear order, which may well not be the real one, and another order would have others.", "The spins are turned slightly, with all the electrons free to relax, and the energy is mapped on E = −Σ J e·e over pairs of unit vectors, so a positive J favours parallel spins.", "The Curie–Weiss temperature is much rougher than an ordering temperature, and can have the wrong sign where couplings compete.", "A coupling's neighbours are the number of such pairs that an atom of its first site has, on average.", "The values leave out spin–orbit coupling.", "The remaining notes are on the crystal's structure and ground state.", "Without a U, r²SCAN+rVV10 can turn an insulating oxide or halide with moments into a metal.", "The magnetic orders were compared without spin–orbit coupling, which is strong on Ir, and can change which is lowest.", "r²SCAN+rVV10 can give a metal moments that are too large, or that the real one lacks, and can choose the wrong order."], "caution": "Some of these results are doubtful; see the notes after them.", "values": {"curie_temperature_K": 102, "mean_field_temperature_K": 141, "curie_weiss_temperature_K": 141, "model_keeps_the_order": true, "magnon_bandwidth_meV": 162, "spin_wave_stiffness_meV_Å2": 424, "exchange_stiffness_pJ_per_m": 0.69, "mean_spins_with_what_they_induce_μB": {"Ir": 1.0}, "chief_couplings": [{"pair": "Ir–Ir", "distance_Å": 6.97, "neighbours": 8, "J_meV": 5.21}, {"pair": "Ir–Ir", "distance_Å": 7.18, "neighbours": 4, "J_meV": 0.23}, {"pair": "Ir–Ir", "distance_Å": 9.56, "neighbours": 2, "J_meV": -0.84}, {"pair": "Ir–Ir", "distance_Å": 10.15, "neighbours": 4, "J_meV": -0.23}, {"pair": "Ir–Ir", "distance_Å": 11.96, "neighbours": 8, "J_meV": -0.38}]}, "structure": {"cell": {"a": 7.179, "c": 9.563}, "sites": [["Rb", "4d", 0, 0.5, 0.25], ["Ir", "2a", 0, 0, 0], ["Br", "4e", 0, 0, 0.2571], ["Cl", "8h", 0.2304, 0.2304, 0]], "relaxed_in": "r²SCAN+rVV10", "starting_structure": "a calculated one, made by putting other elements into a structure from the Materials Project or the Crystallography Open Database and relaxing it with the learned potential PET-OMat"}, "ground_state": {"method": "r²SCAN+rVV10", "program": "dft", "energy_above_hull_meV_per_atom": 3, "magnetic_order": "ferromagnetic"}, "notes_on_the_results": {"notes": ["An oxide or a halide without a gap is often a false metal, whose couplings can be far from the real crystal's.", "In this calculation it is a metal. The moment on Br (0.11 μB) counts as induced, and not as a spin. Induced moments are by Hirshfeld's partitioning.", "All of one atom's couplings add up to: Ir +36.4 meV. The model fades them out between 12 and 24 Å, and each sum is of the faded ones, though the chief couplings are given whole.", "In the model this order is stable against every small turn, so no spiral, canting or other order lies lower.", "Moments this small change their size as they turn, which the model leaves out, so the temperatures may be wrong by a factor of two or more.", "The magnons are from linear spin-wave theory without anisotropy. Their stiffness is the geometric mean of three principal values that run from 380 to 520 meV Å². The higher magnons would be broadened by the electrons' spin flips. The model holds these small moments at a fixed size, so its magnons may be far off.", "The response is on a k-mesh of 343 points, with a smearing of 0.1 eV.", "A metal's distant couplings converge slowly. In our test on 142 metals of up to 16 atoms, by the force theorem, a k-mesh 1.5 times as fine, with the couplings faded out by 36 Å, changed the mean-field temperature by a median 1%. It changed those stiffnesses and magnon speeds that we would give as values by a median 3%, and one in ten by over 14%, and it reversed the order's stability against small turns in 9 of the metals.", "The remaining notes are on the crystal's structure and ground state.", "The gap with spin–orbit coupling isn't given, since it didn't pass our checks.", "The crystal's relaxation began in space group Fmmm with 9 atoms in the primitive cell, and ended within 0.03 Å of the higher symmetry of space group I4/mmm."]}, "run_times": {"this_property": ["r²SCAN single point (9 atoms, 4×4×4 k-mesh, spin-polarised, light settings): 15 s on 4 vCPUs (Intel Xeon).", "r²SCAN single point with exchange couplings (9 atoms, 7×7×7 k-mesh, spin-polarised): 3.6 min on 8 vCPUs (Intel Xeon).", "UppASD, classical Heisenberg Monte Carlo temperature scan with the model's ground state and spin waves (1 spin and 116 couplings per cell, supercells of some thousands of spins): 2.5 min on 2 vCPUs (AMD EPYC).", "Together these used 35 vCPU-minutes."]}}